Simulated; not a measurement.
{"property": "core-level binding energies and their shifts (XPS)", "surface": "bare cubic TaN(100), distorted", "species": "HBr (hydrogen bromide), after a reaction on the surface. It is split into Br (bonded to the surface's Ta) and H (bonded to the surface's Ta). Within the adsorbate 1 Br–H bond opened.", "series": ["Core levels of the products of the adsorption of the hydrides of Ge, As, Se and Br on bare cubic TaN(100), distorted, changing the element", "Core levels of the products of the adsorption of the hydrogen halides on bare cubic TaN(100), distorted, changing the halogen", "Core levels of the products of the adsorption of HBr on the bare (100) faces of cubic nitrides and carbides, changing the compound"], "slab": "The slab was cut from the bulk crystal, with 3 atomic layers. The lowest is held at the bulk's places. The best arrangements from annealing with the learned potential PET-MAD-S were at most 0.01 eV lower in DFT. Here its cell has 48 Ta, 48 N, Br and H in all, on 1.54 nm², which makes 0.65 of the added species per nm². Real cubic TaN has vacancies. This perfect, thin slab distorts, which lifts one top N in four and lowers the energy by about 0.17 eV for each top Ta. That pattern is this cell's, not a measured one, and an adsorbate can change it. The clean face is metastable, as a rearranged form of a slab of 64 atoms lies about 0.9 eV lower in r²SCAN+rVV10.", "definition": "A binding energy is the energy that takes one electron out of that atom's core shell, with the other electrons relaxed and the nuclei held, as in the main line of an X-ray photoelectron spectrum (XPS). It counts from the Fermi level. For a shift from a gas, the clean face's work function is added. A shift is this line less the other, so that a positive one is a higher binding energy. Its initial-state part is the change in the depth of the shell's Kohn–Sham level without a hole, and its final-state part is the rest, which is negative where the hole is better screened. Satellites, multiplets and vibrations are left out.", "method": "Plane-wave PAW DFT in VASP 6.6.1, in r²SCAN, RPBE and PBEsol, all on that one structure, with a cutoff of 450 eV, real-space projectors, Gaussian smearing of 0.15 eV, a Γ-centred 3×3 mesh, and the Coulomb kernel cut off across the vacuum. The PAW files are Ta_pv, N_GW, Br_GW and H. Each energy is the difference of two self-consistent total energies, with and without the hole (ΔSCF). The hole is spherical and has no spin, and the rest of the core is frozen. The runs have no spin. The electron goes to the Fermi level. Our own classical correction, for a charge and its mirror image with the calculated dipole, takes out the repulsion of the hole's periodic images. Charges are Bader's, from critic2, and count the hole's own. They're only a rough guide to a shift, since a hole makes its atom's basin swell, and the border between two atoms of one element moves easily. So a species' gain of Bader electrons overstates what the hole draws from the slab, most of all where its atom is bonded to the surface. A bond here is a distance within about 0.4 Å of the sum of two covalent radii.", "scale": "The calculation gives only differences, so each functional is made to match one measured line of each element, which no shift depends on: Br 3d5/2 at 77.36 eV in HBr gas (as given by Beach, 1985); Ta 4f7/2 at 21.6 eV from the Fermi level in tantalum (as given by the X-Ray Data Booklet); N 1s at 405.52 eV in NH3 gas (as given by Jana and Herbert, 2023).", "known_errors": "Our lab check was on faces of metals, clean and with atoms or small molecules. r²SCAN missed 19 measured shifts of the substrate's own top atoms by 0.07 eV on average, or 20% of their mean size (RPBE by 0.06 eV and PBEsol by 0.06 eV), and by 0.1 at most, and had the right sign in 15 of the 15 of 0.2 eV or more. It missed 34 binding energies by 0.20 eV on average, or 0.05% (RPBE by 0.26 eV and PBEsol by 0.27 eV), and by 0.7 at most. In a change of those from one species or surface to another it missed by 0.29 eV, or 23% of the changes' mean size. That met our own marks. It had no case like this one, with such a species on this sort of substrate, so these values' errors may be larger. The scale of Ta is set in a metallic crystal, and carries over to other materials less well. On such scales r²SCAN's binding energies of gases were off from measurements by -0.1 to +0.1 eV for Sn, -1.2 to -0.3 eV for Ti, -1.1 to -0.3 eV for Cr, +0.3 to +0.4 eV for Fe and +0.2 to +0.9 eV for Co (at most 0.3%), and no other element was tested. A distance between such a line and another element's has that error too, and shifts between like compounds should be surer. On the molecules by which we chose the PAW files, r²SCAN's shifts differed on average from those of all-electron PySCF, whose whole core relaxes, by 0.08 eV for Br (3%; 4 molecules; 0.01 eV in the final-state part alone), 0.19 eV for Ta (6%; 3 molecules; 0.07 eV in the final-state part alone) and 0.04 eV for N (1%; 8 molecules; 0.02 eV in the final-state part alone). In tests on Al, Cu or Ru, a line moved by 0.02 eV on average and 0.07 at most with the holes twice as far apart, at the same coverage (6 holes, in PBEsol); by 0.01 eV on average and 0.02 at most with a finer k-mesh (6 holes, in PBEsol); by 0.04 eV on average and 0.14 at most with a cutoff of 600 eV and exact projectors (6 holes, in r²SCAN). At the top of a tall species the holes' distance moved one by 0.11 eV. No thicker slab of a metal was tested. No shift of a surface species from a free molecule was checked against measurements, and such a one also has the error of the face's vacuum level. The lines are for this coverage, and include the field of the species in the other cells. In three PBEsol tests outside metals, a quarter of the coverage moved a line by 0.14 to 0.37 eV, or 14 to 27% of the species' change to the vacuum level. A line also depends on its structure: bonds 0.02 Å shorter moved one molecule's Hf 4f by 0.22 eV.", "substrate": {"about": "Its own lines are of a hole in a supercell of 128 atoms of the bulk crystal, at the slab's calculated lattice. The scales' crystals have lattices of their own, so even a pure metal's line can differ a little from the one that sets its scale.", "doubt": "Ta's levels in the clean slab's middle lie 0.8 eV higher than the bulk's, from the Fermi level in r²SCAN. So the slab is probably too thin, or too distorted, and its lines and shifts may be off by as much.", "binding_energy_eV": {"Ta 4f7/2": {"r²SCAN": 24.02, "RPBE": 23.92, "PBEsol": 23.89}, "N 1s": {"r²SCAN": 398.42, "RPBE": 398.45, "PBEsol": 398.64}}, "clean_face's_work_function_eV": {"r²SCAN": 3.28, "RPBE": 3.18, "PBEsol": 3.49}, "work_function_with_the_species_in_r²SCAN_eV": 3.95}, "lines": [{"line": "Br 3d5/2", "atom": "Br1", "which_is": "Br, bonded to Ta of the surface", "atoms_like_it_with_itself": 1, "bond_lengths_ang": {"surface Ta": [2.56]}, "height_over_the_clean_face's_outermost_heavy_atom_ang": 2.0, "binding_energy_eV": {"r²SCAN": 68.81, "RPBE": 68.86, "PBEsol": 68.76}, "shifts": [{"from": "free HBr's Br bonded to H", "eV": {"r²SCAN": -5.27, "RPBE": -5.32, "PBEsol": -5.11}, "initial-state_part_in_r²SCAN_eV": -1.99, "final-state_part_in_r²SCAN_eV": -3.28}], "in_r²SCAN": {"bader_charge_without_and_with_the_hole_e": [-0.63, 0.01], "species'_gain_of_bader_electrons_with_the_hole": 0.36, "correction_for_the_hole's_images_already_included_eV": -0.04}}, {"line": "Ta 4f7/2", "atom": "Ta2", "which_is": "surface Ta bonded to 5 N, and to Br of the species", "atoms_like_it_with_itself": 1, "bond_lengths_ang": {"N": [2.16, 2.23, 2.23, 2.26, 2.34], "species Br": [2.56]}, "height_over_the_clean_face's_outermost_heavy_atom_ang": -0.5, "binding_energy_eV": {"r²SCAN": 23.99, "RPBE": 23.83, "PBEsol": 23.8}, "shifts": [{"from": "the substrate's own line", "eV": {"r²SCAN": -0.03, "RPBE": -0.08, "PBEsol": -0.09}, "initial-state_part_in_r²SCAN_eV": -0.12, "final-state_part_in_r²SCAN_eV": 0.09}], "in_r²SCAN": {"bader_charge_without_and_with_the_hole_e": [1.95, 1.45], "correction_for_the_hole's_images_already_included_eV": 0.0}}, {"line": "Ta 4f7/2", "atom": "Ta3", "which_is": "surface Ta bonded to H and 5 N", "atoms_like_it_with_itself": 1, "bond_lengths_ang": {"H": [1.78], "N": [2.11, 2.21, 2.24, 2.26, 2.35]}, "height_over_the_clean_face's_outermost_heavy_atom_ang": -0.5, "binding_energy_eV": {"r²SCAN": 23.82, "RPBE": 23.64, "PBEsol": 23.57}, "shifts": [{"from": "the substrate's own line", "eV": {"r²SCAN": -0.2, "RPBE": -0.28, "PBEsol": -0.33}, "initial-state_part_in_r²SCAN_eV": -0.35, "final-state_part_in_r²SCAN_eV": 0.15}], "in_r²SCAN": {"bader_charge_without_and_with_the_hole_e": [2.0, 1.46], "correction_for_the_hole's_images_already_included_eV": 0.0}}], "agreement_of_the_functionals": {"shifts_whose_sign_they_agree_on": 2, "shifts_whose_sign_they_disagree_on": 0, "other_shifts_within_0.1_eV_of_zero_in_one_or_more": 1, "their_mean_span": "0.13 eV, or 7% of the shifts' mean size"}, "clean_face's_top_atoms'_binding_energies_in_r²SCAN_eV": ["Ta bonded to 5 N, 0.7 Å deep: 23.85"], "structure": {"about": "In Å, with z along the outward normal. The atoms with lines are numbered, and the rest of the species and the slab's nearest atoms follow.", "cell_ang": [[12.409, 0.0, 0.0], [0.0, 12.409, 0.0], [0.0, 0.0, 17.0]], "atoms": ["Br1 0.00 0.00 0.00", "Ta2 -0.26 -0.04 -2.55", "Ta3 -3.26 2.98 -2.54", "H -3.35 3.10 -0.77", "N -1.86 1.40 -2.34", "N -1.68 4.53 -2.39", "N -1.71 -1.73 -2.41", "N 1.41 1.44 -2.63", "N -4.85 4.56 -2.55", "N -0.20 -0.30 -4.80", "N -4.89 1.41 -2.58", "N 1.39 -1.71 -2.60", "N -3.27 2.77 -4.89", "Ta -1.60 1.43 -4.62", "Ta -0.29 2.85 -2.70", "Ta -1.90 4.51 -4.70", "Ta -3.22 -0.21 -2.72", "Ta -4.62 4.49 -4.76", "Ta 1.21 1.40 -4.81", "Ta -1.88 -1.67 -4.70", "Ta -3.17 6.14 -2.70", "Ta -5.02 1.44 -4.76", "Ta -6.52 3.05 -2.71", "Ta 1.50 -1.66 -4.81", "Ta 3.03 -0.24 -2.68", "Ta -0.31 -3.37 -2.68"]}, "run_times": ["the ground state of a slab in VASP, in PBEsol and then RPBE and then r²SCAN (98 atoms): 1,771 s on 16 vCPUs (AMD EPYC).", "a core hole of a slab in VASP, in PBEsol and then RPBE and then r²SCAN, 3 runs (98 atoms): 1,476 to 2,955 s each on 16 vCPUs (AMD EPYC)."]}